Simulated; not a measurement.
{"formula": "ZrRh4Zn3", "space_group": "P4/mmm", "property": "relaxed structure and formation energy", "method": {"name": "r²SCAN", "program": "dft", "known_error": "On alloys and other crystals with few anions or none in our tests, it missed measured formation enthalpies by 0.05 eV per atom and volumes by 1.5% on average. Its competing phases and elements may have used any of our builds. Put on one zero, their energies agreed within 0.13 meV per atom in nine of ten, but about one magnetic run in fifty ended in another state."}, "notes": ["A learned potential took the relaxation's first steps, and DFT finished it. No distortion of lower symmetry was looked for, except any that an order of spins or orbitals brings, so the crystal may be unstable against one.", "The hull is built from a list of measured and predicted phases of these elements, in the same method. Most of those were relaxed by a learned potential and then loosely by DFT, which in a few left the potential's cell as it was.", "In our tests the cohesive energies of 22 transition metals missed by 0.4 eV per atom on average, and a compound carries its elements' errors in proportion.", "The states at the Fermi level are averaged over about 0.1 eV.", "A label such as Zn1 counts that element's sites, in the structure's order.", "The formation energy is relative to ω-Zr (lower in r²SCAN than its usual form), fcc Rh and hcp Zn.", "Our list of phases has no other structure of this formula, so none was compared."], "values": {"formation_energy_eV_per_atom": -0.68, "energy_above_hull_meV_per_atom": 0, "cohesive_energy_eV_per_atom": 4.66, "band_gap_eV": 0.0, "states_at_fermi_level_per_eV_per_atom": 0.34, "unenhanced_sommerfeld_coefficient_mJ_per_K2_per_mol_of_atoms": 0.8, "density_g_per_cm3": 10.17, "volume_Å3_per_atom": 14.27, "magnetic_order": "none", "dimensions_of_bonding": 3, "is_polar": false, "nearest_neighbours_Å": {"Rh–Zn": 2.6, "Zr–Rh": 2.69}, "neighbours": {"Zr": "8 Rh at 2.69 Å and 6 Zn (4 at 3.05 and 2 at 3.07 Å)", "Rh": "6 Zn (4 at 2.60 and 2 at 2.69 Å), 2 Zr at 2.69 Å and 5 Rh (1 at 2.92 and 4 at 3.05 Å)", "Zn1": "8 Rh at 2.60 Å, 4 Zn at 3.05 Å and 2 Zr at 3.07 Å", "Zn2": "8 Rh at 2.69 Å, 4 Zr at 3.05 Å and 2 Zn at 3.07 Å", "Zn3": "8 Rh at 2.60 Å and 6 Zn (4 at 3.05 and 2 at 3.07 Å)"}, "lowest_mixture_of_other_formulas": [{"formula": "ZrRh6Zn5", "space_group": "Cmmm", "share_of_atoms": 0.75, "formation_energy_eV_per_atom": -0.6, "structure_is_from": "Alexandria"}, {"formula": "ZrRh2Zn", "space_group": "Fm-3m", "share_of_atoms": 0.25, "formation_energy_eV_per_atom": -0.848, "structure_is_from": "the Materials Project"}], "energy_above_that_mixture_meV_per_atom": -18}, "structure": {"cell": {"a": 4.313, "c": 6.137}, "sites": [["Zr", "1a", 0, 0, 0], ["Rh", "4i", 0, 0.5, 0.2619], ["Zn", "1b", 0, 0, 0.5], ["Zn", "1c", 0.5, 0.5, 0], ["Zn", "1d", 0.5, 0.5, 0.5]], "relaxed_in": "r²SCAN", "before_relaxation": {"source": "a calculated one from the Open Quantum Materials Database", "space_group": "P4/mmm", "cell": {"a": 4.362, "c": 6.199}, "sites": [["Zr", "1a", 0, 0, 0], ["Rh", "4i", 0, 0.5, 0.2614], ["Zn", "1b", 0, 0, 0.5], ["Zn", "1c", 0.5, 0.5, 0], ["Zn", "1d", 0.5, 0.5, 0.5]]}}, "notes_on_the_results": {"notes": ["The relaxed crystal is itself among the listed phases, one from OQMD.", "No lower state came from starting with parallel spins."]}, "run_times": {"relaxation_and_ground_state": ["The learned potential PET-MAD, first guess at the structure, which DFT may not use (8 atoms): 19 s on 4 vCPUs (Intel Xeon).", "r²SCAN single point, 5 runs (8 atoms): from 7 s (256 k-points, light settings) to 14 s (768 k-points) on 4 vCPUs (AMD EPYC), summing to 52 s.", "r²SCAN relaxation (8 atoms, 360 k-points, 5 steps): 16 s on 4 vCPUs (AMD EPYC).", "r²SCAN relaxation (8 atoms, 768 k-points, 4 steps): 11 s on 16 vCPUs (AMD EPYC).", "r²SCAN single point with band energies (8 atoms, 392 k-points, bands at 186 k-points): 17 s on 4 vCPUs (AMD EPYC).", "Together these used 9.9 vCPU-minutes."]}}